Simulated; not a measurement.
{"formula": "NaSn(BF4)F2", "space_group": "P1", "property": "relaxed structure and formation energy", "method": {"name": "r²SCAN", "program": "dft", "known_error": "On oxides and halides in our tests, it missed measured formation enthalpies by 0.07 eV per atom and volumes by 1% on average. Its competing phases and elements may have used any of our builds. Put on one zero, their energies agreed within 0.13 meV per atom in nine of ten, but about one magnetic run in fifty ended in another state."}, "notes": ["The values with spin–orbit coupling rest on a further run, with no atom moved. All the others leave it out.", "The hull is built from a list of measured and predicted phases of these elements, in the same method. Most of those were relaxed by a learned potential and then loosely by DFT, which in a few left the potential's cell as it was.", "A label such as F1 counts that element's sites, in the structure's order.", "Our list of phases has no other structure of this formula, so none was compared.", "The gap of a halide in r²SCAN is typically 25 to 35% too narrow, by our tests."], "structure": {"cell": {"a": 4.649, "b": 4.711, "c": 6.302, "alpha": 66.26, "beta": 76.85, "gamma": 87.53}, "sites": [["Na", "1a", 0, 0, 0], ["Sn", "1a", 0.57, 0.6278, 0.7371], ["B", "1a", 0.1006, 0.3464, 0.3638], ["F", "1a", 0.0389, 0.0821, 0.3316], ["F", "1a", 0.1896, 0.2642, 0.5764], ["F", "1a", 0.3221, 0.5393, 0.1709], ["F", "1a", 0.5452, 0.151, 0.898], ["F", "1a", 0.8439, 0.5178, 0.3732], ["F", "1a", 0.9374, 0.5821, 0.8785]], "relaxed_in": "r²SCAN", "before_relaxation": {"source": "a calculated one from the Alexandria database", "space_group": "P1", "cell": {"a": 5.017, "b": 5.035, "c": 5.994, "alpha": 66.31, "beta": 79.47, "gamma": 88.33}, "sites": [["Na", "1a", 0, 0, 0], ["Sn", "1a", 0.5739, 0.6254, 0.7363], ["B", "1a", 0.116, 0.3765, 0.3641], ["F", "1a", 0.0423, 0.1476, 0.3086], ["F", "1a", 0.2093, 0.2702, 0.5902], ["F", "1a", 0.3227, 0.5659, 0.1731], ["F", "1a", 0.5872, 0.1787, 0.9122], ["F", "1a", 0.8854, 0.5495, 0.381], ["F", "1a", 0.9296, 0.6491, 0.8558]]}}, "values": {"formation_energy_eV_per_atom": -2.873, "energy_above_hull_meV_per_atom": 48, "cohesive_energy_eV_per_atom": 4.63, "band_gap_eV": 4.9, "gap_is_direct": false, "least_direct_gap_eV": 5.5, "density_g_per_cm3": 3.6, "volume_Å3_per_atom": 13.65, "magnetic_order": "none", "formation_energy_with_spin_orbit_eV_per_atom": -2.869, "band_gap_with_spin_orbit_eV": 4.87, "least_direct_gap_with_spin_orbit_eV": 5.44, "dimensions_of_bonding": 3, "is_polar": true, "nearest_neighbours_Å": {"B–F": 1.39, "Sn–F": 2.05, "Na–F": 2.32}, "neighbours": {"Na": "8 F at 2.32 to 2.59 Å", "Sn": "4 F (2 at 2.05 to 2.06 and 2 at 2.58 to 2.59 Å, the nearest two 83° apart) [SnF₄, all to one side, with angles of 79 to 161°; 1 more F at 2.86 Å]", "B": "4 F (2 at 1.39, 1 at 1.41 and 1 at 1.42 Å)", "F1 and F2": "1 B at 1.39 Å and 1 Na at 2.32 to 2.41 Å", "F3 and F5": "1 B at 1.41 to 1.42 Å, 1 Sn at 2.58 to 2.59 Å and 1 Na at 2.51 to 2.59 Å", "F4 and F6": "1 Sn at 2.05 to 2.06 Å and 2 Na at 2.35 to 2.56 Å"}, "shortest_distances_of_other_pairs_Å": {"Na–Sn": 3.54}, "lowest_mixture_of_other_formulas": [{"formula": "NaBF4", "space_group": "Cmcm", "share_of_atoms": 0.667, "formation_energy_eV_per_atom": -3.178, "structure_is_from": "the Materials Project"}, {"formula": "SnF2", "space_group": "Pbcn", "share_of_atoms": 0.333, "formation_energy_eV_per_atom": -2.406, "structure_is_from": "our own calculations"}], "energy_above_that_mixture_meV_per_atom": 48}, "notes_on_the_results": {"notes": ["DFT reaches this structure both by itself and after a learned potential has taken the relaxation's first steps. No distortion of lower symmetry was looked for, except any that an order of spins or orbitals brings, so the crystal may be unstable against one.", "Through its 8 F, Na shares edges with 1 Sn and 1 B, and corners with 4 Na, 4 Sn and 2 B. Through its 4 F, Sn shares an edge with 1 Na, and corners with 4 Na and 2 B. Through its 4 F, B shares an edge with 1 Na, and corners with 2 Na and 2 Sn.", "The formation energy is relative to bcc Na, grey Sn, α-rhombohedral B and F₂ molecules.", "The SnF₂ in the mixture lies 4 meV per atom below a measured form, which is in space group C2/c (COD 1523455).", "No moments survive from a start with parallel spins.", "The band gap is indirect, from the zone-boundary point k = (0.5, −0.5, 0) to the zone-boundary point k = (0, 0, 0.5). The least direct gap lies at the zone-boundary point k = (0.5, 0, 0). Here k is in the reciprocal axes of the conventional cell."]}, "run_times": {"relaxation_and_ground_state": ["The learned potential PET-MAD, first guess at the structure, which DFT may not use (9 atoms): 18 s on 4 vCPUs (AMD EPYC).", "r²SCAN single point, 3 runs (9 atoms): from 14 s (72 k-points) to 28 s (96 k-points, spin-polarised) on 4 vCPUs (Intel Xeon), summing to 68 s.", "r²SCAN single point (9 atoms, 336 k-points): 12 s on 16 vCPUs (Intel Xeon).", "r²SCAN relaxation, 2 runs (9 atoms): 9 s (72 k-points, 2 steps) and 12 s (96 k-points, 8 steps) on 16 vCPUs (Intel Xeon).", "r²SCAN relaxation (9 atoms, 48 k-points, 8 steps): 22 s on 4 vCPUs (Intel Xeon).", "r²SCAN single point with band energies (9 atoms, 96 k-points, bands at 293 k-points): 11 s on 16 vCPUs (Intel Xeon).", "r²SCAN single point with band energies, 2 runs (9 atoms, 96 k-points): 17 s (bands at 51 k-points) and 24 s (bands at 15 k-points) on 4 vCPUs (Intel Xeon).", "r²SCAN+SOC single point with band energies (9 atoms, 72 k-points, bands at 14 k-points): 13 s on 16 vCPUs (Intel Xeon).", "Together these used 25 vCPU-minutes."]}}